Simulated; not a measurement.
{"formula": "Na3Ag2Br5", "space_group": "I4/mmm", "property": "electric field gradients and quadrupole couplings", "method": {"name": "r²SCAN+rVV10", "program": "dft", "known_error": "In our tests on 74 crystals, 83 quadrupole couplings of various elements lay typically 10% from the measured ones, and within 25% four times in five, though small ones can be far off."}, "notes": ["The gradients are for atoms at rest. Vzz is the tensor's principal value of largest size. A coupling is the size of eQVzz/h, for the isotope's tabulated quadrupole moment Q (Stone, IAEA, INDC(NDS)-0833, 2021). A site's number counts its element's sites in the structure's order.", "The remaining notes are on the crystal's structure and ground state.", "r²SCAN+rVV10 puts Cu's and Ag's filled d levels too high, so such a compound's gap is typically 1 to 2 eV too narrow, and can close."], "values": {"sites": {"Na1": {"Vzz_1e21_V_per_m2": -0.033, "asymmetry": 0.0, "isotope": "23Na", "quadrupole_coupling_size_MHz": 0.083, "highest_NQR_line_MHz": 0.041}, "Na2": {"Vzz_1e21_V_per_m2": 0.095, "asymmetry": 0.0, "isotope": "23Na", "quadrupole_coupling_size_MHz": 0.238, "highest_NQR_line_MHz": 0.119}, "Ag": {"Vzz_1e21_V_per_m2": -0.52, "asymmetry": 0.0}, "Br1": {"Vzz_1e21_V_per_m2": 11.7, "asymmetry": 0.0, "Vzz_axis": "along c (towards a neighbouring Ag)", "isotope": "79Br", "quadrupole_coupling_size_MHz": 87.0, "highest_NQR_line_MHz": 43.5}, "Br2": {"Vzz_1e21_V_per_m2": -10.9, "asymmetry": 0.0, "Vzz_axis": "along c (towards a neighbouring Na)", "isotope": "79Br", "quadrupole_coupling_size_MHz": 81.4, "highest_NQR_line_MHz": 40.7}, "Br3": {"Vzz_1e21_V_per_m2": 5.66, "asymmetry": 0.0, "Vzz_axis": "along c (along its bonds to Ag and Na)", "isotope": "79Br", "quadrupole_coupling_size_MHz": 42.2, "highest_NQR_line_MHz": 21.1}}}, "structure": {"cell": {"a": 4.114, "c": 29.094}, "sites": [["Na", "2a", 0, 0, 0], ["Na", "4e", 0, 0, 0.1992], ["Ag", "4e", 0, 0, 0.4009], ["Br", "2b", 0, 0, 0.5], ["Br", "4e", 0, 0, 0.0995], ["Br", "4e", 0, 0, 0.3013]], "relaxed_in": "r²SCAN+rVV10", "starting_structure": "a calculated one, made by putting other elements into a structure from the Materials Project or the Crystallography Open Database and relaxing it with the learned potential PET-OMat"}, "ground_state": {"method": "r²SCAN+rVV10", "program": "dft", "energy_above_hull_meV_per_atom": 8, "magnetic_order": "none"}, "notes_on_the_results": {"notes": ["By Löwdin's projections, Br1's p orbital along the axis of Vzz holds 1.84 electrons, and the two across it 1.92 each on average; Br2's p orbital along the axis of Vzz holds 1.92 electrons, and the two across it 1.85 each on average; Br3's p orbital along the axis of Vzz holds 1.88 electrons, and the two across it 1.92 each on average. These counts move charge from anions to cations, so they compare only between sites with like neighbours, and to about 0.03 electron. In our tests an imbalance of under 0.2 electron followed the gradient poorly."]}, "run_times": {"this_property": ["r²SCAN+rVV10 single point with electric field gradients (10 atoms, 243 k-points): 29 s on 4 vCPUs (Intel Xeon).", "r²SCAN+rVV10 single point (10 atoms, 243 k-points): 25 s on 4 vCPUs (Intel Xeon).", "Together these used 3.6 vCPU-minutes."]}}